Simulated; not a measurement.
{"formula": "TbCu2In", "space_group": "Fm-3m", "property": "relaxed structure and formation energy", "method": {"name": "r²SCAN", "program": "our DFT code", "known_error": "On compounds of trivalent lanthanides with 4f in the core in our tests, it missed measured volumes by 1.5% and five formation enthalpies by 0.1 eV per atom on average. Its competing phases and elements may have used one too. Put on one zero, their energies agreed within 0.13 meV per atom in nine of ten, but about one magnetic run in fifty ended in another state."}, "notes": ["A learned potential took the relaxation's first steps, and DFT finished it. No distortion of lower symmetry was looked for, except any that an order of spins or orbitals brings, so the crystal may be unstable against one.", "The hull is built from a list of measured and predicted phases of these elements, in the same method. Most of those were relaxed by a learned potential and then loosely by DFT, which in a few left the potential's cell as it was.", "The states at the Fermi level are averaged over about 0.1 eV.", "The formation energy is relative to hcp Tb (taken without spin, though weak 5d moments would lower it by about 20 meV per atom), fcc Cu and tetragonal In.", "Our list of phases has no other structure of this formula, so none was compared.", "Tb is calculated as trivalent, with its 4f electrons held in the core, so their moment and levels are left out. Its PAW file is pslibrary's, regenerated with an added f projector that was set by agreement with VASP.", "Holding 4f in the core leaves false steps in formation energy from one lanthanide to the next. The energy above the hull mostly cancels these steps. A frozen 4f shell overstates the lanthanides' contraction. In our r²SCAN tests against measured cells, insulators' volumes were typically 2% too large with Pr or Nd and 1 to 2% too small with Dy to Tm, against 0.5% too large with Y, La or Lu."], "values": {"formation_energy_eV_per_atom": -0.384, "energy_above_hull_meV_per_atom": 29, "band_gap_eV": 0.0, "states_at_fermi_level_per_eV_per_atom": 0.32, "unenhanced_sommerfeld_coefficient_mJ_per_K2_per_mol_of_atoms": 0.76, "density_g_per_cm3": 9.29, "volume_Å3_per_atom": 17.91, "magnetic_order_without_4f_moments": "none", "dimensions_of_bonding": 3, "is_polar": false, "nearest_neighbours_Å": {"Cu–In": 2.85, "Tb–Cu": 2.85}, "neighbours": {"Tb": "8 Cu at 2.85 Å and 6 In at 3.30 Å", "Cu": "4 In at 2.85 Å, 4 Tb at 2.85 Å and 6 Cu at 3.30 Å", "In": "8 Cu at 2.85 Å and 6 Tb at 3.30 Å"}, "lowest_mixture_of_other_formulas": [{"formula": "TbCuIn", "space_group": "P-62m", "share_of_atoms": 0.5, "formation_energy_eV_per_atom": -0.508, "structure_is_from": "the Materials Project"}, {"formula": "TbCu4In", "space_group": "F-43m", "share_of_atoms": 0.5, "formation_energy_eV_per_atom": -0.317, "structure_is_from": "the Materials Project"}], "energy_above_that_mixture_meV_per_atom": 29}, "measured": ["Measured at an unlisted temperature: a = 6.616 Å (Felner, Solid State Communications 56, 315, 1985; COD 1524353). The relaxed volume is 1.0% smaller.", "Measured: volume 18.10 Å³/atom (diffraction)."], "structure": {"cell": {"a": 6.593}, "sites": [["Tb", "4a", 0, 0, 0], ["Cu", "8c", 0.25, 0.25, 0.25], ["In", "4b", 0.5, 0.5, 0.5]], "relaxed_in": "r²SCAN", "before_relaxation": {"source": "a measured one from the Crystallography Open Database", "space_group": "Fm-3m", "cell": {"a": 6.616}, "sites": [["Tb", "4a", 0, 0, 0], ["Cu", "8c", 0.25, 0.25, 0.25], ["In", "4b", 0.5, 0.5, 0.5]]}}, "notes_on_the_results": {"notes": ["The relaxed crystal is itself among the listed phases, one from the Materials Project, and the Materials Project or the COD lists a sample in its space group.", "No lower state came from starting with parallel spins."]}, "run_times": {"relaxation_and_ground_state": ["Our DFT code, r²SCAN single point, 4 runs (4 atoms): from 6 s (5×5×5 k-mesh, spin-polarised) to 8 s (432 k-points, spin-polarised, light settings) on 4 vCPUs (AMD EPYC), summing to 27 s.", "Our DFT code, r²SCAN relaxation, 2 runs (4 atoms): 8 s (8×8×8 k-mesh, 5 steps) and 16 s (14×14×14 k-mesh, 4 steps) on 4 vCPUs (AMD EPYC).", "Our DFT code, r²SCAN single point with band energies (4 atoms, 9×9×9 k-mesh, bands at 108 k-points): 10 s on 4 vCPUs (AMD EPYC).", "Together these used 4.1 vCPU-minutes."]}}